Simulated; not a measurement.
{"formula": "YCuAl", "space_group": "P-62m", "property": "electric field gradients and quadrupole couplings", "method": {"name": "r²SCAN", "program": "dft", "known_error": "In our tests on 74 crystals, 83 quadrupole couplings of various elements lay typically 10% from the measured ones, and within 25% four times in five, though small ones can be far off."}, "notes": ["The gradients are for atoms at rest. Vzz is the tensor's principal value of largest size. A coupling is the size of eQVzz/h, for the isotope's tabulated quadrupole moment Q (Stone, IAEA, INDC(NDS)-0833, 2021). A site's number counts its element's sites in the structure's order."], "caution": "Some of these results are doubtful; see the notes after them.", "values": {"sites": {"Y": {"Vzz_1e21_V_per_m2": -1.57, "asymmetry": 0.95}, "Cu1": {"Vzz_1e21_V_per_m2": -1.67, "asymmetry": 0.0, "Vzz_axis": "along c", "isotope": "63Cu", "quadrupole_coupling_size_MHz": 8.86, "highest_NQR_line_MHz": 4.43}, "Cu2": {"Vzz_1e21_V_per_m2": 3.44, "asymmetry": 0.0, "Vzz_axis": "along c", "isotope": "63Cu", "quadrupole_coupling_size_MHz": 18.3, "highest_NQR_line_MHz": 9.16}, "Al": {"Vzz_1e21_V_per_m2": 0.64, "asymmetry": 0.03, "isotope": "27Al", "quadrupole_coupling_size_MHz": 2.26, "highest_NQR_line_MHz": 0.678}}}, "structure": {"cell": {"a": 7.013, "c": 4.019}, "sites": [["Y", "3f", 0.4142, 0, 0], ["Cu", "1a", 0, 0, 0], ["Cu", "2d", "1/3", "2/3", 0.5], ["Al", "3g", 0.7668, 0, 0.5]], "relaxed_in": "r²SCAN", "starting_structure": "a calculated one from the Materials Project"}, "ground_state": {"method": "r²SCAN", "program": "dft", "energy_above_hull_meV_per_atom": 0, "magnetic_order": "none"}, "notes_on_the_results": {"notes": ["By Löwdin's projections, Cu1's d orbitals hold 9.67 electrons, and dxy + dx²−y² − (dxz + dyz)/2 − dz² is +0.03, with z along the axis of Vzz; Cu2's d orbitals hold 9.68 electrons, and dxy + dx²−y² − (dxz + dyz)/2 − dz² is +0.01, with z along the axis of Vzz. These counts move charge from anions to cations, so they compare only between sites with like neighbours, and to about 0.03 electron. A positive imbalance makes Vzz more positive, but uneven p orbitals, which aren't counted, often outweigh it.", "At Y and Al, a coarser mesh of k-points may change the gradient by up to a quarter, or by 0.04 × 10²¹ V/m² where it is small.", "Where the asymmetry is near 1, Vzz's sign and axis say little.", "The remaining notes are on the crystal's structure and ground state.", "Learned potentials relaxed some other structures of this formula and put them higher, and DFT didn't calculate them, so one may still be lower."]}, "run_times": {"this_property": ["r²SCAN single point with electric field gradients (9 atoms, 2,880 k-points): 15 s on 16 vCPUs (AMD EPYC).", "r²SCAN single point with electric field gradients (9 atoms, 1,296 k-points): 50 s on 4 vCPUs (AMD EPYC).", "r²SCAN single point (9 atoms, 588 k-points): 25 s on 4 vCPUs (Intel Xeon).", "Together these used 9.0 vCPU-minutes."]}}